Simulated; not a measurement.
{"formula": "Fe6CoIr", "space_group": "P4/mmm", "property": "optical response and colour of a metal", "method": {"name": "r²SCAN", "program": "dft", "known_error": "In our tests on 21 metals, its reflectance near 633 nm missed the measured one by 4 percentage points in the median, but by 19 to 28 in copper, TiN and AuAl₂, and in an earlier test by 38 in VN."}, "notes": ["The spectrum is that of independent particles, without local fields or spin–orbit coupling. The free electrons' damping isn't calculated, but taken as 0.1 eV. The transitions between bands are smeared by 0.1 eV, and their lifetimes, which would smooth peaks and dips, are left out.", "A reflectance is a flat surface's at normal incidence, and the colour is that of its mirror reflection in daylight. They and ε are means over polarisations. The film is free-standing and has that mean ε, and the sunlight is AM1.5G. The sphere is far smaller than the wavelength, and a value for a range is a mean over photon energy. The dip is the lowest clear local minimum from 390 to 750 nm, and its place is only rough.", "These are the figures of the magnetic order that is given, and can change much with that order. The plasma energy and colour can be far off if the moments are false.", "The lowest plasmon is taken as the first energy at which ε₁ rises through zero with an ε₂ under 2, or under 5 if that zero is sharp. The strongest peak of energy loss can lie far higher. Over 8 eV ε₁ often grazes zero, so the plasmon can be many eV wide, and another zero could have counted. Its energy hasn't been tested against measurement.", "The remaining notes are on the crystal's structure and ground state.", "r²SCAN puts the magnetic metals Cr, Fe and Co too low in energy beside many of their compounds, so one that has been made can seem unstable, most of all where that element is among its competing phases.", "The magnetic orders were compared without spin–orbit coupling, which is strong on Ir, and can change which is lowest.", "r²SCAN can give a metal moments that are too large, or that the real one lacks, and can choose the wrong order."], "structure": {"cell": {"a": 4.09, "c": 5.782}, "sites": [["Fe", "1a", 0, 0, 0], ["Fe", "1d", 0.5, 0.5, 0.5], ["Fe", "4i", 0, 0.5, 0.259], ["Co", "1b", 0, 0, 0.5], ["Ir", "1c", 0.5, 0.5, 0]], "relaxed_in": "r²SCAN", "starting_structure": "a calculated one from the Open Quantum Materials Database"}, "values": {"unscreened_plasma_energy_of_free_electrons_eV": 5.27, "polarisation_of_plasmon_and_onset": "none, as they are those of the mean ε", "lowest_plasmon_eV": 15.97, "interband_onset_eV": null, "reflectance_percent": {"450 nm": 51, "550 nm": 57, "633 nm": 59, "650 nm": 59}, "permittivity_at_633_nm": {"ε1": -3.7, "ε2": 23}, "dip_in_reflectance": {"wavelength_nm": 410, "reflectance_percent": 49}, "interband_ε2": {"0.5 eV": 65, "0.75 eV": 48, "1 eV": 35, "1.25 eV": 32, "1.5 eV": 27, "2 eV": 22, "3 eV": 15, "5 eV": 6.4}, "plasmonic_quality_−ε1/ε2_at_633_nm": 0.16, "colour_CIELAB": {"L*": 80, "a*": -1, "b*": 5, "C*": 6}, "sunlight_absorbed_by_an_opaque_piece_percent": 37, "daylight_through_a_10_nm_film_percent": 21, "width_of_hyperbolic_range_eV": 0.0, "absorption_of_a_small_sphere_in_water_um2_per_um3": {"400 to 700 nm": 15, "700 to 1350 nm": 4.7}, "mean_interband_ε2_from_800_to_2500_nm": 39}, "ground_state": {"method": "r²SCAN", "program": "dft", "energy_above_hull_meV_per_atom": 10, "magnetic_order": "ferromagnetic"}, "notes_on_the_results": {"notes": ["The free electrons' plasma energy is 5.27 eV (5.3 across c and 5.2 along c). The mean ε₁ first rises through zero at 2.93 eV, but with an ε₂ of 15 that is too damped to count as a plasmon. The lowest zero that is sharp, or has little loss, is the plasmon at 15.97 eV.", "Up to 8 eV, the mean ε₂ of the transitions between bands has a local peak of 18 at 3.6 eV. It is already over 1 at 0.3 eV, the lowest energy that is looked at, so no onset is given. A clear window, in which it stays under 1 just above the plasmon, is looked for only where the plasmon lies under 5 eV.", "The absorption of a small sphere of it in water has no strong, clear peak between 0.5 and 5 eV, but rises to 80 μm² per μm³ by 5 eV. The sphere's plasmon needs ε₁ near −3.5 and a small ε₂.", "From 3.33 eV to 3.46 eV, ε₁ is negative for one polarisation and positive for another, and that is the widest of several such stretches. But to count as hyperbolic it has to be larger in size than ε₂ in both, and no such range is 0.05 eV wide. Within that stretch it comes nearest at 3.42 eV, where ε is −0.56 + 17i across c and 0.55 + 17i along c."]}, "run_times": {"this_property": ["r²SCAN single point with independent-particle optics (8 atoms, 864 k-points, 150 bands, k·p interpolation between the k-points, spin-polarised): 4.2 min on 4 vCPUs (AMD EPYC)."]}}